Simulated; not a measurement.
{"formula": "CaMoO4", "space_group": "I4_1/a", "property": "the gap and the moments in HISS, a hybrid with two range separations", "method": {"name": "a middle-range hybrid, starting from the crystal as relaxed in r²SCAN", "program": "dft", "run_in": "HISS", "in_general": "HISS has exact exchange only at middle range (Lucero et al., 2012). Spin–orbit coupling and zero-point motion are left out. Allowing for those, in our tests it usually beat HSE06 in main-group semiconductors above 1.5 eV (tetrahedral ones mostly within 0.3), copper and silver halides, and wide-gap ionic crystals, though there it stays too narrow. Narrower gaps were too wide, and transition-metal oxides' by up to 3 eV. The DFT code gives the levels and the moments, and our own scripts find the band edges among them.", "caveats": ["The authors of HISS fitted its three parameters partly to the band gaps of a small set of solids, and this crystal may have been among them."]}, "notes": ["The DFT code calculated the crystal as relaxed in r²SCAN, with no atom moved, in HISS, which has exact exchange only at middle range, on PBE: at most 36%, where two electrons are 0.8 Å apart, and none where they meet or are far apart."], "structure": {"origin_choice": 2, "cell": {"a": 5.226, "c": 11.383}, "sites": [["Ca", "4a", 0, 0.25, 0.125], ["Mo", "4b", 0, 0.25, 0.625], ["O", "16f", 0.1506, 0.0075, 0.7097]], "relaxed_in": "r²SCAN", "starting_structure": "a measured one from the Crystallography Open Database"}, "values": {"band_gap_by_HISS_in_eV": 5.6, "excess_of_the_least_direct_gap_over_the_band_gap_by_HISS_in_eV": 0}, "notes_on_the_results": {"notes": ["Band gap (HISS): 5.60 eV, direct, at Γ. r²SCAN's own gap is 3.80 eV, and direct."]}, "run_times": {"this_calculation": ["HISS single point with band energies (12 atoms, 32 k-points, bands at 2 k-points): 15 s on 16 vCPUs (AMD EPYC)."]}}